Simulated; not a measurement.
{"film": "amorphous In–W oxide (In:W = 14:1)", "defect": "one added H", "series": "Added H atoms in amorphous In–W oxide (In:W = 14:1), from site to site", "method": "Plane-wave PAW DFT in our DFT code, at the one k-point (¼, ¼, ¼) and at the film's own fixed lattice. r²SCAN found the structures, with the middle of a smooth cutoff at 330 eV in the searches and then at 540 eV. HSE06, DD-PBE0 and HISS are single points at those structures, at 510 eV. DD-PBE0 has 1/ε∞ = 0.24 of exact exchange, by the film's calculated ε∞, and HISS is a double range-separated hybrid. An even number of electrons was relaxed without spin, and then tested for a lower magnetic state in r²SCAN, but in the hybrids' single points only at saddles with a narrow gap, and where W has about a fifth or more of r²SCAN's highest filled level. \"HSE06, relaxed\" is no single point, but has each structure converged again in HSE06. At each charge DFT relaxed starting structures about the site, and for a full shell that stayed there a learned potential proposed more. The lowest form at the site was taken, which needn't be the lowest in the cell. Where hops were searched, it then settled, step by step, into any lower minimum that it reaches with its electrons kept, either over less than 0.2 eV or, if that minimum is no hop away, by a way no higher than its lowest hop. Values are for the settled form unless they say otherwise. No search was made for single electrons on one or two W ions, which r²SCAN may not hold. H was searched throughout one sphere, of radius 3.5 Å about an O, so its forms lie at different places. At +1 it's a hydroxyl. At −1 it was searched as H⁻ on metal, and separately as a hydroxyl beside two electrons that metals trap within 4.2 Å of the H, and a level takes the lower of those in each method unless it says otherwise. That second search mostly began by drawing two metals together as the O between them made way, or by making room for a lone pair on any Sn, Sb or Ge. It had no learned potential, hops or settling, so how fast its form arises is unknown, and charge 0 wasn't started from it. A formation energy has the Fermi level at the conduction edge, counts O from ½O₂ and H from ½H₂ at rest, and has Kumagai and Oba's correction for a charge's images. A level (q/q′) is the Fermi level at which those charges tie. Levels are counted from the same method's conduction edge in the perfect cell, with its atoms at rest, so a negative one is in the gap and a positive one in the band. That edge is at Γ, from a 2×2×2 mesh. Electrons that spread over more than a quarter of the atoms are the band's, and give no value. Atoms' shares and charges, lengths and harmonic wavenumbers are r²SCAN's. A free energy adds the ideal gas and three modes for each atom that comes or goes, and no other change in the film's vibrations or edges. To see whether the glass itself had relaxed, each full shell's form was undone, with any missing O put back in the best of up to 25 holes. A form one hop away wasn't, and may include such a gain. It's the end of one of the lowest few hops, and others may end lower. A metal counts as bonded to O and to H within 2.65 and 2.45 Å for In and 2.55 and 2.25 Å for W. A bond to O is broken or made if it passes that by 0.15 Å on both sides. Coordinates are in Å from the O, the vacant site, the H or the middle of two H.", "film's_making": "The film is modelled by 6 cubic and periodic cells of 156 atoms, with no surface and no hydrogen of their own. They're fully oxidised (In at +3, W at +6), so no cation dopes them, and they have no carriers. A learned potential cooled each from a melt, at 30 K/ps from 1,900 to 700 K, at no pressure. Its cations began mixed at random, and cells so small can't show whether they would separate. 1 more of this film's cells was dropped for beginning to crystallise. r²SCAN relaxed the cells to zero pressure, though a cube keeps a shear stress, mostly of 1 to 2 GPa, and aged them: it put a vacancy (neutral, and +2) or a proton at each O, or a hydride beside each metal atom, relaxed, undid that and relaxed again, and kept forms that were over 0.04 eV lower with no O–O or metal–metal bond. A wider search can still find lower ones. A sputtered or ALD film isn't made so, and its structure may differ.", "known_errors": "A random sample of defects was repeated, across some tens of amorphous oxides of In or Sn with various other cations. At the same structures, 34 r²SCAN levels differed in VASP by 0.03 eV, and 70 formation energies by 0.05 (root mean squares; 2 and 4% of the gap). From each method's conduction edge, 136 levels lay on average 0.53 eV higher in r²SCAN than in the RPA with G₀W₀'s edge, and 0.38 higher in HSE06 (20 and 14% of G₀W₀'s gap). DD-PBE0's and HISS's differed from the RPA's by 2 and 4% of it (root mean squares), though their gaps are 19 and 23% wider. None of those was a one-electron level, or that of a hydroxyl's own search. At 16 sites in ten oxides with other cations than In, Ga and Zn, about 50% more starts were added to r²SCAN's search for a hydroxyl at −1. Fourteen kept their energy within 0.05 eV. One came out 0.09 eV higher, and one 0.74 lower, which lowers its level by about a third of r²SCAN's gap. The following tests are of the same methods in amorphous In–Ga–Zn oxides. At 34 sites r²SCAN's search was repeated with twice the effort and another seed. Of their 60 forms, 49 kept their energy within 0.05 eV. Seven came out lower, by up to 0.4 eV (about 30% of r²SCAN's gap), and four higher, by up to 0.75. Forms in five compositions were relaxed again in cells eight times as large, in r²SCAN at the lower cutoff and with no new search. Some bare vacancies then gave their electrons to the band, and fell by 0.4 to 1.5 eV (30% of r²SCAN's gap or more), so the small cell can hold forms that a film wouldn't. They were all three neutral ones whose filled level lay within 0.3 eV of the conduction edge, three of 13 from there to 0.7, and seven of nine at +1 within 0.6, but none of 13 deeper forms. With electrons kept at the defect, 39 levels moved by 0.05 eV (root mean square; 4% of that gap), and 81 formation energies by 0.06, but 20 others, in which more than five atoms move over 0.5 Å, by 0.18 (15%). Those tests were made before the hydroxyl was searched at −1. With about twice the starts its energy stayed within 0.05 eV at 17 of 24 sites, fell at six, by up to 0.3 eV (about 25% of r²SCAN's gap), and rose at one, by 0.4. A site then also starts from the whole cell's other minima, which lowered about one in eight, by a median of 0.3 eV and up to 1.2. Others may be missed by as much. In cells eight times as large, 20 forms with two electrons trapped beside one H were relaxed again too. Five of the nine whose filled level lay over r²SCAN's conduction edge or within 0.3 eV of it gave them to the band, but none of 11 deeper ones. With their electrons kept, their levels moved by 0.05 eV (root mean square; 3% of r²SCAN's gap). With the hydroxyl, 13 r²SCAN levels differed in VASP by 0.02 eV (2% of the gap), and 11 lay on average 0.57 eV over the RPA's, HSE06's 0.36 over, DD-PBE0's 0.04 under and HISS's 0.06 over (19, 12, 1 and 2% of G₀W₀'s gap). The correction for images puts its whole charge at the H, which by a model of two point charges lowers its level by about 0.02 eV.", "lab_check": "Nothing that this method gives for defects in this film has been checked against measurements. Against six measured amorphous oxides with Sn or Mg, HSE06's gaps were on average 31% too narrow, and HISS's and DD-PBE0's 12 and 15% off (root mean squares). What follows is of the same method in oxides of In, Ga and Zn alone. We found no measured thermodynamic level or formation energy of this defect in an amorphous film, so those and their trends with composition are unchecked. r²SCAN and HSE06 make H a shallow donor in crystalline ZnO, In₂O₃ and β-Ga₂O₃, as H or muonium is observed to be, while DD-PBE0 and HISS put its (+1/−1) level 0.3 eV under β-Ga₂O₃'s conduction edge. In dense amorphous InGaZnO₄ each method makes the lowest H⁺ stabler than the lowest H⁻ up to the conduction edge, in all eight cells, and in HSE06 no neutral atom was stable at any of 58 sites, as measured carriers and muons imply. A hydroxyl beside two trapped electrons, which was searched after that check, is stabler than the cell's lowest H⁺ at the edge in one of them in DD-PBE0 and HISS, and in none in r²SCAN or HSE06. With no bar set, H⁻'s filled level there (at the 50 or so sites where it stood out from the valence band) was on average 27% shallower in HSE06 than a measured state that grows with H but may be OH's, and 3 to 6% deeper in HISS and DD-PBE0. Five of hydrogen's harmonic wavenumbers in crystalline ZnO and In₂O₃ were 5.3% from measured ones in r²SCAN (root mean square, with the stretches' anharmonicity taken out), which just misses our bar of 5%. HSE06's gap of amorphous InGaZnO₄ is 21% under measured ones, and DD-PBE0's and HISS's are 8 to 9% over.", "cell": {"atoms": "In56 W4 O96", "side_Å": 12.7, "film's_density_g/cm³": 7.04}, "site": "cell 4, site 154, an O that was chosen at random, apart from its cell's others", "cell's_gap_eV": {"r²SCAN": 1.31, "HSE06": 2.3, "DD-PBE0": 2.9, "HISS": 3.25, "HSE06, relaxed": 2.4}, "calculated_static_permittivity_in_the_correction": 18.3, "charges": [{"charge": "+1", "starting_structures": "56, of which 12 went to another place or bonding", "hydrogen_is": "a hydroxyl", "hydrogen": [{"nearest_O_Å": 1.004, "next_O_Å": 1.53, "between_those_O_Å": 2.52, "nearest_O's_metals": "In at 2.23 Å (6 O), W at 2.24 Å (6 O), In at 2.30 Å (6 O)", "Bader_charge_e": 0.6}], "from_the_chosen_site_Å": 2.78, "film's_change": {"furthest_move": "O by 0.32 Å", "bonds_made": "1 In–O"}, "atoms_within_3.5_Å_xyz": "H 0.00 0.00 0.00; O -0.58 0.65 -0.49; O 0.78 -0.86 0.99; In -2.21 -0.81 -0.93; In 2.41 0.46 0.66; In -0.67 2.17 1.23; O 1.96 0.86 -1.49; In 0.97 -2.38 -0.51; O 1.29 2.30 0.47; W 0.64 2.14 -1.64; In -0.44 -0.84 2.67; O -2.34 -0.92 1.31; O -1.09 -2.59 -0.81; O 0.92 -1.57 -2.43; O -0.81 3.14 -0.87; O 3.22 -1.22 -0.33; O -0.10 1.33 3.22", "H's_wavenumbers_cm⁻¹": [2889, 1291, 1059], "formation_energy_eV": {"r²SCAN": -1.01, "HSE06": -0.92, "DD-PBE0": -0.64, "HISS": -0.55, "HSE06, relaxed": -0.87}, "of_which_the_images'_correction_in_r²SCAN_eV": 0.08, "a_lower_form_one_hop_away": {"hop": "the proton moves to another O", "barrier_in_r²SCAN_eV": 0.88, "formation_energy_eV": {"r²SCAN": -1.09, "HSE06": -0.91, "DD-PBE0": -0.64, "HISS": -0.49, "HSE06, relaxed": -0.88}}, "to_add_for_a_free_energy_eV": {"for its H, against 0.05 bar of H₂": {"100 °C": 0.44, "250 °C": 0.57}}}, {"charge": "0", "searched_without": "any start from the hydroxyl beside trapped electrons, which with one electron may be a form too, and the lowest", "starting_structures": "2, of which 2 gave electrons to the conduction band", "no_form": "r²SCAN found none here, and the hybrids weren't tried."}, {"charge": "−1", "searched_as": "H⁻ on metal", "starting_structures": "45, of which 9 went to another place or bonding and 13 gave electrons to the conduction band", "hydrogen_is": "H on metal", "hydrogen": [{"nearest_O_Å": 2.292, "its_metals": "In at 1.79 Å (4 O), In at 1.91 Å (5 O)", "Bader_charge_e": -0.41}], "from_the_chosen_site_Å": 2.97, "film's_change": {"furthest_move": "O by 1.06 Å", "move_over_0.5_Å": "2 O and 2 In", "bonds_broken": "8 In–O", "bonds_made": "5 In–O"}, "atoms_within_3.5_Å_xyz": "H 0.00 0.00 0.00; In -1.07 0.83 1.17; In 1.90 -0.14 -0.05; O 0.92 -1.97 0.72; O -0.25 2.38 -0.16; O -2.24 -0.92 0.86; O 1.53 0.48 -2.03; O -2.12 0.36 -1.60; In -0.32 1.52 -2.20; O 1.72 0.22 2.11; O -1.41 -2.23 -1.22; In -1.16 -2.76 0.95; O 2.74 1.92 0.36; W -2.98 -1.20 -1.25", "H's_wavenumbers_cm⁻¹": [1706, 903, 824], "highest_filled_Kohn–Sham_level_with_over_8%_on_H,_where_near_or_over_the_valence_edge_eV": {"r²SCAN": -1.15, "HSE06": -1.96, "DD-PBE0": -2.57, "HISS": -2.77, "HSE06, relaxed": -2.01}, "formation_energy_eV": {"r²SCAN": 1.64, "HSE06": 1.44, "DD-PBE0": 1.17, "HISS": 0.96, "HSE06, relaxed": 1.39}, "of_which_the_images'_correction_in_r²SCAN_eV": 0.09, "a_lower_form_one_hop_away": {"hop": "from H on metal to a hydroxyl", "barrier_in_r²SCAN_eV": 0.72, "formation_energy_eV": {"r²SCAN": 1.55, "HSE06": 1.2, "DD-PBE0": 0.94, "HISS": 0.72, "HSE06, relaxed": 1.16}}, "to_add_for_a_free_energy_eV": {"for its H, against 0.05 bar of H₂": {"100 °C": 0.33}}}, {"charge": "−1", "searched_as": "a hydroxyl beside two trapped electrons", "starting_structures": "96, of which 61 gave electrons to the conduction band, 3 went to another place or bonding and 6 trapped their charge elsewhere in the film. The structure given was relaxed from a minimum of another search in this cell", "hydrogen_is": "a hydroxyl", "hydrogen": [{"nearest_O_Å": 0.976, "next_O_Å": 2.04, "between_those_O_Å": 2.58, "nearest_O's_metals": "In at 2.24 Å (6 O), In at 2.25 Å (5 O), In at 2.33 Å (4 O)", "Bader_charge_e": 0.6}], "trapped_electrons": {"of_the_highest_filled_level": "In with 4 O has 19% (and gains 0.62 e), In with 4 O has 16% (and gains 0.55 e)", "closest_of_those_metals": "In–In at 2.71 Å, against 4.10 in the perfect film"}, "from_the_chosen_site_Å": 3.43, "film's_change": {"furthest_move": "In by 2.18 Å", "move_over_0.5_Å": "2 In and 2 O", "bonds_broken": "6 In–O", "bonds_made": "4 In–O"}, "atoms_within_3.5_Å_xyz": "H 0.00 0.00 0.00; O -0.51 -0.29 -0.78; O -1.09 -0.01 1.72; O 1.80 -1.18 0.53; In 0.86 -2.05 -1.14; In -2.30 -1.15 0.24; In -1.03 1.76 -1.75; O -1.22 2.67 0.03; O 1.05 1.75 -2.41; O 2.30 2.14 0.30; W -0.27 0.65 3.13; O -1.07 -2.96 -0.69; O 0.61 2.11 2.58; O 1.93 -1.01 -2.61; O 1.21 -0.47 3.18; In 3.28 0.35 1.10", "H's_wavenumbers_cm⁻¹": [3584, 860, 793], "trapped_electrons'_Kohn–Sham_level_eV": {"r²SCAN": -0.88, "HSE06": -1.51, "DD-PBE0": -2.11, "HISS": -2.13, "HSE06, relaxed": -1.58}, "formation_energy_eV": {"r²SCAN": 0.92, "HSE06": 0.6, "DD-PBE0": 0.33, "HISS": 0.2, "HSE06, relaxed": 0.55}, "of_which_the_images'_correction_in_r²SCAN_eV": 0.08, "to_add_for_a_free_energy_eV": {"for its H, against 0.05 bar of H₂": {"100 °C": 0.44}}, "relaxed_at_+1,_in_r²SCAN_at_the_lower_cutoff": {"over_the_form_given_at_+1_eV": 0.89, "film's_furthest_atom_from_its_first_place_Å": 1.35}}], "level_(+1/−1)_from_the_conduction_edge_eV": {"r²SCAN": 0.96, "HSE06": 0.76, "DD-PBE0": 0.48, "HISS": 0.38, "HSE06, relaxed": 0.71}, "that_level_with_each_form_at_−1_eV": {"searched as H⁻ on metal": {"r²SCAN": 1.33, "HSE06": 1.18, "DD-PBE0": 0.9, "HISS": 0.75, "HSE06, relaxed": 1.13}, "searched as a hydroxyl beside two trapped electrons": {"r²SCAN": 0.96, "HSE06": 0.76, "DD-PBE0": 0.48, "HISS": 0.38, "HSE06, relaxed": 0.71}}, "that_level_with_the_lower_forms_one_hop_away_eV": {"r²SCAN": 1.0, "HSE06": 0.76, "DD-PBE0": 0.49, "HISS": 0.34, "HSE06, relaxed": 0.72}, "stable_charge_at_the_conduction_edge,_before_any_hop": {"r²SCAN": "+1", "HSE06": "+1", "DD-PBE0": "+1", "HISS": "+1", "HSE06, relaxed": "+1"}, "those_methods_agree_on_it": true, "notes": ["In the first form at −1, the film doesn't go back once the defect is undone, but in r²SCAN stays 0.10 eV over where it began."], "note_on_the_runs": "A run of rough relaxations has up to four, with the time of all and the steps of the longest.", "run_times": ["rough r²SCAN relaxations of a search, in our DFT code, 60 runs (156 to 157 atoms): 64 to 1,809 s each on 4 vCPUs (AMD EPYC, Intel Xeon).", "relaxations with a learned potential, and not DFT, 2 runs (157 atoms): 7 s each on one shared H100.", "r²SCAN relaxation and single point, in our DFT code, 5 runs (156 to 157 atoms): 194 to 918 s each on 8 vCPUs (AMD EPYC, Intel Xeon).", "single points in HSE06, DD-PBE0, HISS, with the search for lower states, in our DFT code, 4 runs (156 to 157 atoms): 39 to 65 s each on one H100.", "HSE06 relaxation and single point, in our DFT code, 4 runs (156 to 157 atoms): 23 to 46 s each on one H100.", "r²SCAN force constants by finite differences, in our DFT code, 3 runs (157 atoms): 303 to 382 s each on 8 vCPUs (AMD EPYC, Intel Xeon).", "the molecule H₂ in each method, in our DFT code (2 atoms): 312 s on 8 vCPUs (Intel Xeon).", "single points in r²SCAN, HSE06, DD-PBE0, HISS, with the search for lower states, in our DFT code (156 atoms): 114 s on one H100.", "single points in HSE06, with the search for lower states, in our DFT code (156 atoms): 34 s on one H100."]}